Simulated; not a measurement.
{"formula": "NaCaCuF6", "space_group": "P-31c", "property": "orbital make-up of the electronic states", "method": {"name": "r²SCAN, with Löwdin's projections of the states", "program": "our DFT code", "known_error": "In our tests on 61 crystals, our DFT code and VASP agreed within 0.05 eV on a centre and 1 point on a share nine times in ten, but another choice of orbitals often changes a share by 10 to 60% of itself, and typically moves a centre by 0.1 eV, or by 0.3 for an early metal's d and 0.7 for a metal's p."}, "notes": ["Our DFT code projects the states on free atoms' orbitals, made orthogonal by Löwdin's method, and our own script averages over energy, so counts and shares are approximate.", "A shell's centre is the mean energy of the middle 80% of its filled states, over all its element's atoms, and its marks are the means around their 10% and 90% points. Its count includes its share of the bonds, so a formally empty shell has one too.", "What a shell has below the lowest energy that is counted, as in the 2s bands of N, O and F, is left out, so its count can be short.", "Energies are from the valence-band top, and states are counted down to −12 eV. A shell may have gaps between its marks, so its centre is a mean and needn't be a level. Weight in a distant band can pull a mark far out, and the centre too.", "The shares of the highest filled and the lowest empty state are means over any states that are degenerate with them. Those within 0.3 eV can differ, since a flatter band nearby can outweigh that state.", "The rest of the states lies in shells that aren't named, such as most elements' outer s, or in no orbital, as between the atoms. Most metals' empty p shells aren't projected on, so their neighbours' counts and shares take in part of that weight.", "The empty d shell of Ca is projected on for the shares, and not for the counts.", "The d shell of Ca is wide enough to take in part of the neighbours' states, so its weight in the filled states can be too high.", "The remaining notes are on the crystal's structure and ground state.", "r²SCAN can choose the wrong magnetic order, or give one to a crystal that really has none."], "caution": "The crystal's structure or ground state is in some doubt; see the notes after the results.", "values": {"filled_shells": {"Cu 3d": {"electrons_per_atom": 8.7, "centre_eV": -3.03, "lower_mark_eV": -5.1, "upper_mark_eV": -0.5}, "F 2p": {"electrons_per_atom": 5.7, "centre_eV": -1.7, "lower_mark_eV": -3.6, "upper_mark_eV": -0.5}}, "shares_within_0.3_eV_of_the_valence_band_top_percent": {"F 2p": 71, "Cu 3d": 27, "the rest": 2}, "shares_within_0.3_eV_of_the_conduction_band_bottom_percent": {"Cu 3d": 57, "F 2p": 40, "the rest": 3}, "shares_of_the_highest_filled_state_percent": {"F 2p": 71, "Cu 3d": 27, "the rest": 2}, "shares_of_the_lowest_empty_state_percent": {"Cu 3d": 58, "F 2p": 37, "Ca 3d": 1, "the rest": 4}, "other_spins_edge_below_the_valence_band_top_eV": 0.37, "other_spins_edge_above_the_conduction_band_bottom_eV": 5.11, "top_and_bottom_have_opposite_spins": true}, "structure": {"cell": {"a": 5.546, "c": 9.048}, "sites": [["Na", "2b", 0, 0, 0], ["Ca", "2c", "1/3", "2/3", 0.25], ["Cu", "2d", "2/3", "1/3", 0.25], ["F", "12i", 0.0496, 0.3817, 0.634]], "relaxed_in": "r²SCAN", "starting_structure": "a calculated one from the Alexandria database"}, "ground_state": {"method": "r²SCAN", "program": "our DFT code", "energy_above_hull_meV_per_atom": 33, "magnetic_order": "ferromagnetic", "kind_of_order_is_decided_in_this_method": false}, "notes_on_the_results": {"notes": ["The remaining notes are on the crystal's structure and ground state.", "The magnetic order is undecided, since the lowest states are too close to rank with confidence.", "The gap depends on the order: in r²SCAN and on the same k-points, another state, with opposed spins and no net moment, has a gap that is 0.06 eV wider.", "Without a U, the gap in r²SCAN of a compound with moments on an open d shell can be several times too narrow."]}, "run_times": {"this_property": ["Our DFT code, r²SCAN single point with density of states, 2 runs (18 atoms, 75 k-points, 864-point k-mesh for the density of states, spin-polarised): 41 to 42 s each on 16 vCPUs (Intel Xeon).", "Of these, the runs added for the analysis of the shells (methods run: r²SCAN) used 11 vCPU-minutes.", "Of these, the runs added for the analysis of the band edges (methods run: r²SCAN) used 11 vCPU-minutes.", "A calculation may also rest on runs that weren't added for it."]}}